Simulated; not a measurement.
{"subject": "Diffusion of one Ir adatom on bare InAs(110)", "series": ["Adatoms on bare InAs(110), in which the adatom changes", "Ir adatoms on bare faces of compounds and semiconductors, in which the substrate changes"], "substrate": "The cell has In₃₀As₃₀ and one adatom, in 12.90 × 12.16 Å at 90°, and is 24.6 Å high. The slab was cut from the bulk crystal, with 5 atomic layers and a bare, relaxed back. The lowest 2 are held. Its lattice constants are r²SCAN+rVV10's. The clean slab was relaxed in each semilocal method, also from one random shake, which found nothing lower by over 0.02 eV.", "method": {"r²SCAN+rVV10": "Plane-wave PAW in the DFT code, with a cutoff of 570 eV (the middle of a smooth one), 2 × 2 k-points shifted off Γ, Gaussian smearing of 0.01 eV extrapolated to zero, and a dipole correction. Spin is collinear, with a free moment. Each site and saddle is converged to 0.03 eV/Å on DFT's own forces, and each saddle's DFT curvature along its path is negative or nearly zero, unless a doubt says otherwise. Forces had an SCF tolerance of 1e-6 eV an atom, which is looser than the default. Each energy had the default, and the program's search for lower electronic states.", "rev-vdW-DF2": "Converged in the same way in the same cell, with a cutoff of 420 eV. r²SCAN+rVV10's points didn't give its barriers, so it had a search of its own, from those paths.", "PBEsol": "Converged in the same way in the same cell, with a cutoff of 420 eV. r²SCAN+rVV10's points didn't give its barriers, so it had a search of its own, from those paths.", "HSE06+D3(BJ)": "Single points on r²SCAN+rVV10's structures, at 420 eV, with the search for lower electronic states. D3 has its published weights, under which its coefficients can jump along a path, so the barriers are HSE06's without it. Only each route's highest saddle was repeated.", "search": "The learned potential PET-MAD-S v1.6.0, corrected to this case's 45 r²SCAN+rVV10 points, proposed the structures. From 16 unlike places it found 3 sites and traced 6 paths between sites. Exchange with the surface's atoms isn't covered. Every energy here is DFT's, but which sites a saddle joins, and the stability of each point in other directions, rest on that corrected potential. Routes that stop at a minimum beneath the surface weren't sought.", "left_out": "The energies have no zero-point or thermal part, and no spin–orbit coupling. The cell is neutral, and the surface has no defects but those named."}, "known_errors": ["Against 87 measured barriers on flat faces, mostly of metals, r²SCAN+rVV10's median error is 26% (0.08 eV), more often too high than too low, which misses our mark of 20%. Between cases that share an adatom or a substrate and differ by over 0.1 eV, it has the right order in 169 of 186 pairs, with a mean error of 47% of the mean difference. The measurements have errors too, and those of different laboratories sometimes differ severalfold. Only 9 of them aren't on metals (Ge(001), Si(001), TiO2(110), graphene), and there the median error is 31% (0.09 eV), or 26% in PBEsol.", "Against 26 measured adsorption energies of metal atoms, nearly all on metals, r²SCAN+rVV10's median error is 26% (0.53 eV; always guessing the measured median gives 15%), and it binds too strongly in 21. That misses our mark of 10%.", "A harder search from other starts, begun on another potential, was made for 19 random cases of this sort (4 slower ones, on the less symmetric faces above all, had not ended, and may do worse). It changed 1 of 18 barriers by over 0.03 eV (+0.12 eV), and 3 more had a value in only one of the searches. Rearranged structures are only met by chance, and it met one over 0.1 eV below the usual search's lowest in 4 of those cases. In one its lowest site was 0.1 eV (3%) lower.", "Thicker or wider slabs of this sort weren't tried with an adatom."], "meanings": "An adsorption energy is from the clean slab and the free atom, and is negative where the atom binds. A barrier for hopping is the highest saddle on the lowest route that was found from the adatom's lowest site to a copy of it, less that site's energy. A structure counts as rearranged, and not as a site, if an atom of the slab has left its place, or if the adatom lies over 2 Å below where it would touch the slab from above (by covalent radii).", "doubts": ["Some of these results are doubtful; see the notes after them."], "energies_eV": {"barrier for hopping, in the easiest direction": {"r²SCAN+rVV10": 0.593, "rev-vdW-DF2": 0.591, "PBEsol": 0.731, "HSE06": 0.562}, "barrier for hopping, in any other direction": {"r²SCAN+rVV10": 1.753, "rev-vdW-DF2": 2.01, "PBEsol": 2.013, "HSE06": 1.487}, "adsorption energy": {"r²SCAN+rVV10": -4.914, "rev-vdW-DF2": -5.284, "PBEsol": -5.989, "HSE06+D3(BJ)": -4.641}, "adsorption energy in the rearranged structure": {"r²SCAN+rVV10": -5.7}}, "agreement_between_methods": ["The barrier for hopping spans 0.169 eV among these 4 methods, or 27% of their mean size.", "The adsorption energy spans 1.348 eV among these 4 methods, or 26% of their mean size.", "They agree on the sign of each energy that more than one of them gives."], "routes_in_r²SCAN+rVV10": {"barrier for hopping, in the easiest direction": "The route runs along the [1-10] chains. On the corrected potential the route has 2 moves, of 0.7 and 3.6 Å, and advances by (4.3, 0.0) Å.", "barrier for hopping, in any other direction": "The route runs across the [1-10] chains. On the corrected potential the route has 3 moves, of 2.3, 3.5 and 2.8 Å, and advances by (4.3, 6.1) Å."}, "sites_and_saddles_in_r²SCAN+rVV10": {"lowest site": {"nearest_neighbours_A": "1 As at 2.55, 1 As at 2.57, 1 As at 2.58, 1 In at 2.62, 1 In at 2.74, 1 In at 2.79", "height_over_the_clean_slab's_outermost_atom_A": -0.62, "most_displaced_atom_of_the_slab": "In, by 0.65 Å", "adatom's_Bader_charge_e": -0.54, "adatom's_Hirshfeld_moment_muB": 0.42, "cell's_moment_muB": 1.0, "highest_filled_and_lowest_empty_level_at_the_sampled_k_points_from_the_vacuum_eV": {"r²SCAN+rVV10": [-4.71, -4.22], "HSE06+D3(BJ)": [-4.78, -3.95]}, "atoms_around_the_adatom_A": "Ir 0.00 0.00 0.00; As 1.70 -0.30 -1.87; As -0.21 2.49 0.60; As -0.26 -2.51 0.55; In 2.23 1.36 0.23; In -2.46 1.21 -0.04; In -0.52 -1.81 -2.07; As -2.70 -0.37 -2.10"}, "saddle of the hop in the easiest direction": {"energy_over_the_lowest_site_eV": 0.593, "nearest_neighbours_A": "1 As at 2.33, 1 As at 2.42, 1 In at 2.63, 1 In at 2.72", "height_over_the_clean_slab's_outermost_atom_A": -0.59, "most_displaced_atom_of_the_slab": "In, by 0.71 Å", "adatom's_Bader_charge_e": -0.61, "adatom's_Hirshfeld_moment_muB": 0.52, "cell's_moment_muB": 1.0, "highest_filled_and_lowest_empty_level_at_the_sampled_k_points_from_the_vacuum_eV": {"r²SCAN+rVV10": [-5.09, -4.4], "HSE06+D3(BJ)": [-5.24, -4.04]}, "adatom's_rough_share_of_the_motion_along_the_path": 0.47, "atoms_around_the_adatom_A": "Ir 0.00 0.00 0.00; As 1.32 0.44 -1.88; As -0.86 -2.19 0.58; In -1.15 -1.14 -2.07; In 1.32 2.37 0.23; In -2.46 2.03 -0.08; In 1.32 -3.52 -0.08; As -3.17 0.46 -2.03; As -0.79 3.89 0.68; In 3.47 -1.09 -1.73"}, "saddle of the hop in another direction": {"energy_over_the_lowest_site_eV": 1.753, "nearest_neighbours_A": "1 As at 2.26, 1 In at 2.50", "height_over_the_clean_slab's_outermost_atom_A": 1.26, "most_displaced_atom_of_the_slab": "As, by 0.75 Å", "adatom's_Bader_charge_e": -0.44, "adatom's_Hirshfeld_moment_muB": 0.84, "cell's_moment_muB": 1.0, "highest_filled_and_lowest_empty_level_at_the_sampled_k_points_from_the_vacuum_eV": {"r²SCAN+rVV10": [-5.07, -4.14], "HSE06+D3(BJ)": [-5.25, -3.64]}, "adatom's_rough_share_of_the_motion_along_the_path": 0.82, "atoms_around_the_adatom_A": "Ir 0.00 0.00 0.00; As -1.56 1.24 -1.08; In 1.26 -1.04 -1.89; As 3.17 0.61 -1.22; In -3.30 -0.59 -1.87; In -1.17 1.94 -3.62"}, "rearranged structure": {"energy_over_the_lowest_site_eV": -0.787, "nearest_neighbours_A": "1 As at 2.34, 2 As at 2.36, 1 In at 2.66", "height_over_the_clean_slab's_outermost_atom_A": -0.64, "most_displaced_atom_of_the_slab": "In, by 2.96 Å, with its neighbours 1 Ir at 2.66 Å", "adatom's_Bader_charge_e": -0.5, "adatom's_Hirshfeld_moment_muB": 0.35, "cell's_moment_muB": 1.0, "highest_filled_and_lowest_empty_level_at_the_sampled_k_points_from_the_vacuum_eV": {"r²SCAN+rVV10": [-4.63, -4.2]}, "atoms_around_the_adatom_A": "Ir 0.00 0.00 0.00; As 0.00 -1.51 -1.80; As -1.98 1.17 0.52; As 1.98 1.17 0.53; In 0.00 -2.04 1.71; In 2.12 2.76 -1.61; In -2.12 2.76 -1.61; In 0.00 -0.05 -3.97; In -2.11 -3.15 -1.72; In 2.11 -3.15 -1.72"}}, "in_the_other_searches": {"rev-vdW-DF2": {"lowest site": {"nearest_neighbours_A": "1 As at 2.54, 1 As at 2.55, 1 As at 2.56, 1 In at 2.62, 1 In at 2.75, 1 In at 2.85", "size_of_the_adatom's_moment_muB": 0.29}, "saddle of the easiest hop": {"nearest_neighbours_A": "1 As at 2.36, 1 As at 2.40, 1 In at 2.63, 1 In at 2.74", "size_of_the_adatom's_moment_muB": 0.41}}, "PBEsol": {"lowest site": {"nearest_neighbours_A": "1 As at 2.51, 1 As at 2.52, 1 As at 2.53, 1 In at 2.63, 1 In at 2.74, 1 In at 2.79", "size_of_the_adatom's_moment_muB": 0.29}, "saddle of the easiest hop": {"nearest_neighbours_A": "1 As at 2.33, 1 As at 2.39, 1 In at 2.61, 1 In at 2.72", "size_of_the_adatom's_moment_muB": 0.42}}}, "clean_surface": {"band_edges_on_a_Γ_centred_2x2_mesh_from_the_vacuum_eV": {"r²SCAN+rVV10": [-5.1, -4.14], "HSE06+D3(BJ)": [-5.23, -3.97]}, "the_same_at_the_k_points_of_the_adatom's_runs,_which_can_miss_the_edges": {"r²SCAN+rVV10": [-5.4, -3.71], "HSE06+D3(BJ)": [-5.54, -3.54]}}, "free_atom": {"moment_muB": {"r²SCAN+rVV10": 3.0, "rev-vdW-DF2": 3.0, "PBEsol": 3.0, "HSE06+D3(BJ)": 3.0}}, "notes_on_the_results": {"doubts": ["The search met a structure in which the atom has gone beneath the surface, or displaced or reacted with its atoms, and which is 0.79 eV lower in r²SCAN+rVV10, 0.97 eV lower in rev-vdW-DF2 and 0.70 eV lower in PBEsol. So any barriers are those of a metastable adatom, and the barrier to that structure, which wasn't calculated, may be lower.", "In r²SCAN+rVV10, rev-vdW-DF2 and PBEsol a path between sites that is lower than the hop leads down into a rearranged structure, on the corrected potential. It wasn't counted as a hop, so the atom may well sink or react before it hops, and no rates are given.", "At the lowest site the atom lies within the top layers, with six or more of their atoms around it, so it is no ordinary adatom.", "At the saddle of the hop in the easiest direction an atom far from the adatom has moved by 0.5 Å, so its energy probably depends on the cell's size."]}, "run_times": ["r²SCAN+rVV10 relaxation of a clean slab (60 atoms): 108 s on 16 vCPUs (AMD EPYC).", "search for sites and paths on the learned potential PET-MAD-S v1.6.0 (61 atoms): 489 s on 8 vCPUs (AMD EPYC).", "r²SCAN+rVV10 single points that steer the search in the DFT code, 13 runs (61 atoms): 181 to 983 s each on 16 vCPUs (AMD EPYC, AMD EPYC 9755, Intel Xeon, Intel Xeon 6975P-C).", "search for sites and paths on the learned potential PET-MAD-S v1.6.0, corrected to the DFT points so far, 11 runs (61 atoms): 169 to 1,417 s each on 8 vCPUs (AMD EPYC, Intel Xeon).", "r²SCAN+rVV10 points that settle a minimum, and its search for lower states, in the DFT code, 2 runs (61 atoms): 786 to 905 s each on 16 vCPUs (AMD EPYC, Intel Xeon).", "r²SCAN+rVV10 points that settle a saddle, and its search for lower states, in the DFT code, 3 runs (61 atoms): 637 to 1,264 s each on 16 vCPUs (Intel Xeon, Intel Xeon 6975P-C).", "r²SCAN+rVV10 single point of a clean slab, with the search for lower states, in the DFT code (60 atoms): 156 s on 16 vCPUs (AMD EPYC).", "r²SCAN+rVV10 states of a free atom in the DFT code (1 atoms): 242 s on 8 vCPUs (AMD EPYC).", "r²SCAN+rVV10 single point of a clean slab, for its band edges, in the DFT code (60 atoms): 16 s on one H200.", "r²SCAN+rVV10 single points for the adatom's vibrations in the DFT code, 2 runs (61 atoms): 918 to 1,221 s each on 16 vCPUs (AMD EPYC 9755, Intel Xeon).", "rev-vdW-DF2 relaxation of a clean slab, 2 runs (60 atoms): 60 to 90 s each on 16 vCPUs (AMD EPYC).", "rev-vdW-DF2 single point of a clean slab, with the search for lower states, in the DFT code (60 atoms): 99 s on 16 vCPUs (AMD EPYC).", "rev-vdW-DF2 states of a free atom in the DFT code (1 atoms): 164 s on 8 vCPUs (AMD EPYC).", "rev-vdW-DF2 points that settle a minimum, and its search for lower states, in the DFT code, 2 runs (61 atoms): 296 to 353 s each on 16 vCPUs (AMD EPYC, Intel Xeon 6975P-C).", "rev-vdW-DF2 points that settle a saddle, and its search for lower states, in the DFT code, 3 runs (61 atoms): 511 to 697 s each on 16 vCPUs (AMD EPYC, Intel Xeon, Intel Xeon 6975P-C).", "rev-vdW-DF2 single points that steer the search in the DFT code, 5 runs (61 atoms): 156 to 235 s each on 16 vCPUs (AMD EPYC, Intel Xeon, Intel Xeon 6975P-C).", "PBEsol relaxation of a clean slab, 2 runs (60 atoms): 11 to 75 s each on 16 vCPUs (AMD EPYC).", "PBEsol single point of a clean slab, with the search for lower states, in the DFT code (60 atoms): 97 s on 16 vCPUs (AMD EPYC).", "PBEsol states of a free atom in the DFT code (1 atoms): 30 s on 8 vCPUs (AMD EPYC).", "PBEsol points that settle a minimum, and its search for lower states, in the DFT code, 2 runs (61 atoms): 235 to 630 s each on 16 vCPUs (AMD EPYC, AMD EPYC 9755).", "PBEsol points that settle a saddle, and its search for lower states, in the DFT code, 3 runs (61 atoms): 332 to 1,066 s each on 16 vCPUs (AMD EPYC, AMD EPYC 9755, Intel Xeon 6975P-C).", "PBEsol single points that steer the search in the DFT code, 6 runs (61 atoms): 66 to 369 s each on 16 vCPUs (AMD EPYC, AMD EPYC 9755, Intel Xeon, Intel Xeon 6975P-C).", "HSE06+D3(BJ) single point of a clean slab, with the search for lower states, in the DFT code (60 atoms): 39 s on one H200.", "HSE06+D3(BJ) states of a free atom in the DFT code (1 atoms): 198 s on 8 vCPUs (AMD EPYC).", "HSE06+D3(BJ) single point of a clean slab, for its band edges, in the DFT code (60 atoms): 11 s on one H200.", "HSE06+D3(BJ) single points, with the search for lower states, in the DFT code (61 atoms): 5,051 s on 32 vCPUs (AMD EPYC 9755)."]}